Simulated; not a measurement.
{"formula": "CrV2O5", "space_group": "Cc", "property": "a calculation that gave no result", "of": {"calculation": "magnetocrystalline anisotropy", "settings": {"functional": "r2SCAN", "self-consistent": false}}, "method": {"name": "magnetocrystalline anisotropy, for the crystal as relaxed in r²SCAN+U (U = 1 eV on Cr and 1 eV on V)", "program": "dft"}, "notes": ["The remaining notes are on the crystal's structure and ground state.", "In our tests on oxides, the gap in r²SCAN with a U missed measured ones by 0.5 eV on average, and was about as often too wide as too narrow.", "r²SCAN+U can choose the wrong magnetic order, or give one to a crystal that really has none.", "With a U, an order of the d orbitals can distort a crystal far more than it really does."], "structure": {"cell": {"a": 10.005, "b": 5.05, "c": 6.926, "beta": 111.8}, "sites": [["Cr", "4a", 0, 0.0058, 0], ["V", "4a", 0.1311, 0.4931, 0.7244], ["V", "4a", 0.3659, 0.0012, 0.7731], ["O", "4a", 0.0001, 0.1999, 0.7453], ["O", "4a", 0.0776, 0.3398, 0.4437], ["O", "4a", 0.1855, 0.1605, 0.1575], ["O", "4a", 0.302, 0.3584, 0.8359], ["O", "4a", 0.4195, 0.1576, 0.5533]], "relaxed_in": "r²SCAN+U (U = 1 eV on Cr and 1 eV on V)", "starting_structure": "a calculated one from the Open Quantum Materials Database"}, "ground_state": {"method": "r²SCAN+U", "program": "dft", "energy_above_hull_meV_per_atom": 0, "magnetic_order": "ferromagnetic"}, "notes_on_the_results": {"notes": ["The anisotropy is not settled, since the spins' response to spin–orbit coupling comes out unstable. An unstable response may be the method's fault, or the calculated collinear order may be no minimum.", "The remaining notes are on the crystal's structure and ground state.", "The crystal's relaxation began in space group C2/c with 16 atoms in the primitive cell, and didn't keep that symmetry."]}, "run_times": {"this_calculation": ["r²SCAN single point with force-theorem magnetic anisotropy, stopped by an error, 3 runs (16 atoms, 100 k-points, spin-polarised): 43 to 76 s each on 16 vCPUs (AMD EPYC), summing to 2.8 min."]}}